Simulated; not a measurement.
{"fragment": "C2H2", "formula": "C2H2", "face": "Al₃Sc(111)", "about": "Part of a network of reactions for the thermal atomic layer deposition of Al3Sc on itself. The slab was cut from the crystal at rev-vdW-DF2's lattice (a = 4.094 Å), and is 7.3 Å thick, with its lowest 50% of atoms held and Al and Sc outermost. In rev-vdW-DF2 it had the lowest surface energy of 9 endings of 5 low-index faces that aren't polar, each in its smallest cell, at chemical potentials midway between those of the film's equilibria with its two neighbouring solids. In rev-vdW-DF2's tests of this slab with Cl, CO and an adatom, a finer k-mesh than the energies' moved an energy of adsorption by up to 0.03 eV (2.3%), a wider cell (where the site was the same) by 0.04 eV (2.8%), and more held layers by 0.11 eV (7.6%), where the percentages are of those energies' mean size.", "method": "Plane-wave PAW DFT. rev-vdW-DF2 made the structures and vibrations, from starts that learned potentials proposed, and r²SCAN+rVV10, optB88-vdW and RPBE are single points on those structures. optB88-vdW is close kin to rev-vdW-DF2, so their agreement shows little, and RPBE has no dispersion, so it binds large fragments too weakly. A star marks what is adsorbed. Each fragment is alone in its cell on a clean face, where a film that grows is crowded and rough. Energies are electronic, with no zero-point energy unless they say so. The slab is Al48Sc16, with its lowest 32 atoms held, in a cell of 1.16 nm² by 22.5 Å, with a dipole correction. Its k-mesh is 2×2 shifted for structures and 3×3 shifted for energies, which are extrapolated from a Gaussian smearing of 0.2 eV. Each energy had a search for lower electronic states. rev-vdW-DF2's also tested for a magnet, and the other methods have spin only where it found one. Free molecules and solids were relaxed in rev-vdW-DF2 too, in cells and meshes of their own, and each method has one cutoff for them and the slab. Atoms count as bonded within 1.22 times the sum of their covalent radii plus 0.1 Å, and hollows of different stacking aren't told apart. Wavenumbers are with the slab held still, so by the reduced mass the stretch of a bond to one of its atoms is too low, by up to about half where that atom is much the lighter.", "search": "The learned potential PET-MAD relaxed 40 starts, which were made by docking it at random sites. It then tried 16 changes to the lowest. Another learned potential relaxed 96 more starts. DFT relaxed 4 of the proposed structures.", "known_errors": ["Against 9 binding energies of H, O and small molecules on Ru, Rh and Ir, derived from measurements, the mean absolute error was 0.33 eV (29% of the mean size) in rev-vdW-DF2, 0.49 (43%) in r²SCAN+rVV10, 0.33 (29%) in optB88-vdW and 0.29 (25%) in RPBE. In rev-vdW-DF2, all of them were too strong. RPBE's error is mostly that of NH₃ and two alkanes, which it binds too weakly or not at all. In rev-vdW-DF2, 7 differences between them of over 0.2 eV (0.61 on average) were 25% off, and 100% had the right sign. So rev-vdW-DF2 missed our pass mark (0.2 eV and 25%, with differences under 50% off and 85% right in sign). Trends between faces are barely tested. No measured case had a halogen, a precursor or a large ligand, or was on Mo or a compound.", "A random 75 early fragments were searched again, about three times as hard and from another seed. In rev-vdW-DF2 that found a state over 0.1 eV lower (3% of a mean formation energy) in 6 of them, by at most 0.8 eV. The larger ones among them had had about 50 to 65 starts on PET-MAD, where later ones have 112."], "adsorption_energy_eV": {"reaction": "C2H2(g) → C2H2*", "rev-vdW-DF2": -2.35, "r²SCAN+rVV10": -2.52, "optB88-vdW": -2.35, "RPBE": -1.71, "range": "0.81 eV, 36% of their mean size (0.17 eV without RPBE)", "signs": "agree"}, "formation_energy_eV": {"reaction": "2 CH4(g) → C2H2* + 3 H2(g)", "rev-vdW-DF2": 2.15, "r²SCAN+rVV10": 2.39, "optB88-vdW": 2.08, "RPBE": 2.83, "range": "0.75 eV, 32% of their mean size (0.31 eV without RPBE)", "signs": "agree"}, "desorption": {"about": "Whole, by detailed balance with an ideal gas, assuming that every collision sticks with no barrier, on 15 sites a nm². It may react sooner. The adsorbate's atoms vibrate harmonically on a rigid slab, with imaginary modes and those under 50 cm⁻¹ raised to that, which understates the entropy of what is loosely bound.", "°C": [200, 300, 400], "rev-vdW-DF2_zero_point_change_on_adsorbing_eV": 0.07, "free_energy_of_adsorption_at_10_Pa_eV": {"rev-vdW-DF2": [-1.12, -0.86, -0.61], "r²SCAN+rVV10": [-1.29, -1.03, -0.78], "optB88-vdW": [-1.12, -0.87, -0.61], "RPBE": [-0.48, -0.22, 0.03]}, "log10_rate_constant_per_s": {"rev-vdW-DF2": [-7.7, -3.4, -0.4], "r²SCAN+rVV10": [-9.5, -4.9, -1.7], "optB88-vdW": [-7.7, -3.5, -0.5], "RPBE": [-0.9, 2.2, 4.4], "range": [8.6, 7.1, 6.1], "range_without_RPBE": [1.8, 1.5, 1.3]}}, "in_rev-vdW-DF2": {"bonded": "C to 1 Al and 1 Sc (×2)", "bonds_to_the_slab_Å": {"C1–Al(s)": [2.02], "C1–Sc(s)": [2.43], "C3–Al(s)": [2.02], "C3–Sc(s)": [2.42]}, "own_bonds_Å": {"C1–H2": 1.1, "C1–C3": 1.37, "C3–H4": 1.1}, "bader_charge_e": -1.63, "bader_charges_e": {"C1": -0.84, "H2": 0.03, "C3": -0.84, "H4": 0.03}, "work_function_eV": {"clean": 4.43, "with_it": 4.32}, "d_band_centre_of_the_bonded_atoms_when_clean_eV": 1.95, "largest_move_of_a_slab_atom_Å": 0.16, "wavenumbers_cm-1": "221 246 314 407 497 578 899 980 1172 1322 2951 2973", "poses_and_their_eV_above_it_on_the_structures_mesh": [["C to 1 Al and 1 Sc (×2)", 0.0], ["C to 1 Al and 1 Sc (×2)", 0.05], ["C to 2 Al and 1 Sc (×2)", 0.12]], "structure_Å": "C1 0.00 0.00 1.56; H2 -0.08 0.62 2.46; C3 0.69 -1.18 1.56; H4 1.20 -1.56 2.47; Sc(s) 1.71 0.19 -0.15; Al(s) -1.25 0.31 0.00; Al(s) 0.34 -2.44 0.01"}, "run_times": ["a search for a fragment's poses with the learned potential PET-MAD (68 atoms): 251 s on 16 vCPUs (AMD EPYC).", "relaxations with a learned potential, and not DFT (68 atoms): 12 s on one shared H100.", "rev-vdW-DF2 relaxation of a slab, 5 runs (64 to 68 atoms): 17 to 64 s each on 16 vCPUs (AMD EPYC).", "rev-vdW-DF2 single point on a slab, with a search for lower electronic states, 3 runs (64 to 68 atoms): 12 to 217 s each on 16 vCPUs (AMD EPYC).", "r²SCAN+rVV10 single point on a slab, with a search for lower electronic states, 2 runs (64 to 68 atoms): 69 to 164 s each on 16 vCPUs (AMD EPYC).", "optB88-vdW single point on a slab, with a search for lower electronic states, 2 runs (64 to 68 atoms): 29 to 32 s each on 16 vCPUs (AMD EPYC).", "RPBE single point on a slab, with a search for lower electronic states, 2 runs (64 to 68 atoms): 24 to 25 s each on 16 vCPUs (AMD EPYC).", "rev-vdW-DF2 force constants of an adsorbate by finite differences in the DFT code (68 atoms): 248 s on 16 vCPUs (AMD EPYC)."]}